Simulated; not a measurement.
{"formula": "EuPd2P2", "space_group": "I4/mmm", "property": "surface energy and work function", "of": {"face": "(1 0 3)", "termination": "Pd, with P at 0.22 Å beneath it as cut"}, "method": {"name": "r²SCAN on a slab", "program": "dft", "known_error": "In our r²SCAN tests on four faces of Fe and Ni, work functions were 0.25 to 1.0 eV too low, and Fe's mean surface energy matched measurement; other magnets' are untested."}, "notes": ["The slab was started in the crystal's magnetic order, and no other was tried at the face.", "The surface stress is rough: in our test on one face of a metal, it went from 0.8 to 1.9 N/m with the mesh and the thickness.", "The moments are sizes, for each element's outermost atoms, however deep those lie. Each is within a sphere whose radius is about 0.4 of its atom's shortest bond, so a change in that bond at the face changes the value by that alone.", "The slab is bare and stoichiometric. A learned potential (PET-OMat) chose its cut and starting positions, from which r²SCAN relaxed it. A reconstruction may have been missed, and no other thickness was tried.", "The remaining notes are on the crystal's structure and ground state.", "r²SCAN puts Eu's filled 4f levels too high, which narrows the gap of a compound of divalent Eu or closes it, and its volume can be 5% too small.", "r²SCAN can choose the wrong magnetic order in a metal."], "caution": "The crystal's structure or ground state is in some doubt; see the notes after the results.", "values": {"surface_energy_J_per_m2": 0.88, "work_function_eV": 3.99, "tensile_surface_stress_averaged_over_directions_N_per_m": 0.2, "outer_atoms_move_out_from_slab_middle_A": {"Pd": -0.21}, "moment_within_spheres_of_topmost_atoms_μB": {"Eu": 6.74}, "their_moment_within_spheres_in_the_crystal_μB": {"Eu": 6.72}}, "structure": {"cell": {"a": 4.176, "c": 9.816}, "sites": [["Eu", "2a", 0, 0, 0], ["Pd", "4d", 0, 0.5, 0.25], ["P", "4e", 0, 0, 0.3876]], "relaxed_in": "r²SCAN", "starting_structure": "a calculated one from the Materials Project", "slab": {"atoms": 20, "thickness_A": 10.3, "surface_cell": {"a": 4.18, "b": 8.23, "gamma": 104.7}}}, "ground_state": {"method": "r²SCAN", "program": "dft", "energy_above_hull_meV_per_atom": 0, "magnetic_order": "antiferromagnetic"}, "notes_on_the_results": {"notes": ["The cut breaks 18.1 Eu–Pd (3.22 Å), 12.0 Eu–P (3.15 Å), 6.0 Pd–P (2.49 Å), 6.0 Pd–Pd (2.95 Å) and 3.0 P–P (2.21 Å) bonds per nm², for the two new faces together.", "The remaining notes are on the crystal's structure and ground state.", "Learned potentials relaxed some other structures of this formula and put them higher, and DFT didn't calculate them, so one may still be lower."]}, "run_times": {"this_property": ["The learned potential PET-OMat, first guess at the structure, which DFT may not use (10 atoms): 10 s on 4 vCPUs (AMD EPYC).", "The learned potential PET-OMat, screening and relaxations of candidate slabs, 3 runs (at most 96 atoms): from 43 s (1 face) to 2.9 min (12 faces) on 16 vCPUs (AMD EPYC), summing to 4.5 min.", "r²SCAN relaxation in a fixed cell, 5 runs (spin-polarised, cell with vacuum): from 64 s (30 atoms, 45 k-points, 4 steps) to 4.2 min (60 atoms, 25 k-points, 5 steps) on 16 vCPUs (AMD EPYC), summing to 12 min.", "r²SCAN single point, 10 runs (spin-polarised): from 58 s (10 atoms, 1,274 k-points) to 9.8 min (60 atoms, 49 k-points, cell with vacuum) on 16 vCPUs (AMD EPYC), summing to 26 min.", "Together these used 11 vCPU-hours.", "These runs were for 5 cuts of its faces together."]}}